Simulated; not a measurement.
{"material": "amorphous SiO₂/largely crystalline HfO₂ with an oxide layer of 75% Ti and 25% Eu", "family": "dipole layers between amorphous silica and largely crystalline hafnia", "design": {"dopant": "Eu", "codopant": "Ti", "share": 75}, "added_cations_1e14_per_cm2": {"Eu": 1.81, "Ti": 5.44}, "method": "Learned potentials made this structure. NEP89 quenched the two films, and PET-MAD relaxed them, and then, with every mass set to 25 u, melted the middle of the stack at 5000 K, held it at 3200 K for 4.5 ps, cooled it to 1400 K in 9 ps and then to 100 K, and relaxed it. r²SCAN in VASP at 420 eV (PAW, Γ point, dipole correction) then relaxed it for up to 12 steps, towards 0.12 eV/Å. Atoms tagged 0 stayed where the potentials put them, and those tagged 2 moved as one body. A threshold shift is the vacuum step of a blank, which is the same stack with a layer of HfO₂, less this stack's. The learned potential is poor for open 4f shells, so it melted Y in place of Eu, and only the DFT relaxation tells the two apart. There Eu is trivalent, with its 4f electrons held in the core, so their levels are left out of the gap. Our DFT code has no PAW file of Eu, Gd or Yb with 4f in the core, so VASP calculated these cells. The undoped ones are our DFT code's.", "check_against_measurements": "This method missed its check: for six elements, differences between mean shifts were 0.32 V off, where 0.25 was allowed and predicting no change gives 0.44. That supports a large change's direction, and not its size. The other quantities are unchecked. No measured shift was compared for Eu. Measured with Ti alone, in other stacks: about +0.25 V for 1 nm of its oxide (Maeng et al., Applied Physics Letters 96, 082905, 2010).", "limits": "There is no silicon channel, gate metal or fixed charge, and the layer was put at the interface by hand. The potentials have no explicit long-range electrostatics. PET-MAD's energies favour large dipoles more than r²SCAN's do, so it probably exaggerates differences between layers. The slab's free faces can set its gap. The melt's height is fixed by an assumed volume for each oxide, which the added thickness mostly repeats.", "note": "This is one small glass. Its step scatters from glass to glass by 0.6 to 1.2 V, depending on the layer, so only the mean of many is a prediction. A state's shares are of its weight inside VASP's PAW spheres, and another division would give other shares.", "zero_of_the_shifts": "The blank only adds HfO₂ to HfO₂, which should shift nothing, yet its vacuum step lies 0.26 ± 0.05 V from that of the stack with no layer, for an unknown cause. So the zero of these shifts is unsure by about that much, and those from the blank were mostly more negative than the measured ones. This layer's mean shift is negative from the blank and positive from the stack with no layer, so the calculation doesn't show which way it moves a threshold.", "threshold_shift_of_all_cells_V": {"mean": -0.197, "standard_error": 0.057, "cells": 125, "mean_from_the_stack_with_no_layer": 0.061}, "r2SCAN": {"vacuum_step_hafnia_less_silica_eV": -0.642, "slab_gap_eV": 2.956, "highest_filled_state_shares": {"O": 0.93, "Si": 0.0, "Hf": 0.07, "Ti": 0.0, "Eu": 0.0}, "lowest_empty_state_shares": {"O": 0.08, "Si": 0.0, "Hf": 0.04, "Ti": 0.86, "Eu": 0.02}, "threshold_shift_V": 0.095, "largest_force_left_eV_per_angstrom": 0.385, "dopants": {"Eu": {"effective_coordination_number": 5.03, "oxygen_bond_angstrom": 2.307, "share_of_its_oxygens_on_Si": 0.7, "share_of_its_oxygens_on_Hf": 0.4}, "Ti": {"effective_coordination_number": 4.09, "oxygen_bond_angstrom": 1.852, "share_of_its_oxygens_on_Si": 0.32, "share_of_its_oxygens_on_Hf": 0.5}}, "Si_O_Si_bridges": 41, "oxygens_on_one_Si": 14, "O_O_bonds": 0}, "structure_from_the_learned_potentials": {"cell_angstrom": [10.5, 10.5, 29.0], "elements": "O O Si Si O O O O O Si O O O Si Si Si O O Si O Si O O Si O Si O Si O O O O O O O Si Si O Si O Si Si Si O O O Si Si O Si O O O O Si O O Si O O O O O O Si O O O O O Si O Hf O O O O Hf Hf Hf O O O O O Hf O Hf O Hf O O O O Hf Hf O O Hf O O O Hf Hf Hf O O O O Hf O O Hf O O Hf Hf O O O O O O O O Hf O Hf O O O O Hf O O O Hf Hf O Hf O O Hf O Ti Ti O O O O Ti Eu O O O Eu O O O Ti O Ti O O O Ti O", "tags": "01011100010100111110101100111011011000000010000101000001101110110101001122121222111121212111222212121112122211222112112212211112111212212221121211111111111111111111111", "positions_angstrom": [[4.548, 9.423, 6.238], [9.838, 3.563, 9.26], [1.286, 8.733, 8.847], [0.631, 2.66, 9.693], [9.197, 7.584, 12.344], [3.699, 0.268, 10.076], [8.358, 1.677, 8.408], [8.595, 7.397, 7.701], [8.01, 4.345, 7.513], [4.4, 6.604, 10.231], [7.079, 8.586, 5.748], [0.52, 2.152, 11.192], [4.397, 6.359, 8.625], [4.321, 5.8, 7.128], [3.284, 3.215, 15.435], [0.133, 10.477, 13.848], [9.13, 8.811, 10.049], [5.681, 6.155, 13.884], [9.143, 6.044, 11.788], [0.946, 1.65, 8.39], [9.369, 7.416, 9.174], [2.76, 8.645, 8.159], [5.993, 1.359, 9.656], [6.204, 5.484, 12.484], [8.089, 6.135, 5.522], [7.242, 4.876, 6.169], [5.581, 3.978, 12.645], [4.4, 1.606, 9.619], [8.856, 2.209, 17.81], [6.336, 0.711, 5.266], [4.039, 8.128, 10.549], [3.295, 5.577, 10.838], [6.229, 2.314, 7.305], [1.993, 3.954, 14.783], [7.303, 3.832, 16.149], [0.662, 1.818, 6.779], [0.393, 9.435, 6.172], [3.767, 2.085, 8.24], [6.037, 2.273, 5.708], [2.039, 2.406, 6.203], [8.977, 3.139, 7.977], [6.831, 1.205, 8.306], [3.181, 9.466, 10.867], [0.237, 0.528, 5.873], [6.647, 10.227, 7.685], [4.456, 2.57, 5.567], [3.451, 2.866, 6.822], [9.098, 9.066, 11.682], [1.895, 8.942, 5.73], [2.926, 4.015, 10.81], [9.952, 2.892, 6.694], [6.951, 3.549, 5.196], [3.434, 4.455, 7.105], [9.718, 8.455, 5.579], [8.378, 7.651, 6.114], [4.161, 2.887, 10.627], [1.87, 3.749, 9.66], [3.227, 8.516, 6.585], [10.27, 10.002, 12.34], [2.692, 3.619, 12.365], [1.717, 0.008, 14.143], [3.613, 6.975, 6.258], [5.726, 6.22, 11.1], [2.369, 7.851, 13.709], [6.135, 9.835, 6.188], [8.92, 6.202, 10.154], [0.512, 7.299, 9.023], [10.37, 5.143, 12.281], [0.296, 9.447, 7.785], [5.799, 5.492, 6.562], [2.861, 9.365, 13.889], [1.647, 9.283, 10.328], [1.387, 0.111, 22.274], [5.222, 8.865, 21.795], [6.195, 6.9, 19.964], [0.019, 0.114, 23.747], [0.916, 7.146, 20.037], [9.224, 1.86, 23.374], [1.386, 7.111, 22.273], [9.224, 8.859, 23.377], [3.396, 9.813, 12.411], [9.109, 0.245, 19.665], [0.305, 9.308, 17.78], [5.423, 1.087, 12.416], [5.267, 7.114, 23.753], [7.542, 3.674, 18.361], [8.079, 0.11, 23.803], [4.958, 5.255, 19.722], [2.499, 1.861, 21.99], [10.186, 5.456, 19.734], [3.667, 0.72, 19.095], [3.302, 5.646, 18.543], [0.02, 7.113, 23.748], [8.079, 3.611, 23.801], [3.971, 8.859, 23.378], [6.636, 7.111, 22.279], [5.928, 9.754, 17.316], [10.472, 5.366, 21.79], [8.702, 2.234, 15.654], [7.747, 1.861, 21.991], [9.492, 7.139, 16.334], [6.47, 0.293, 20.099], [7.478, 0.272, 18.262], [1.386, 3.611, 22.273], [2.068, 10.457, 18.393], [8.078, 7.11, 23.804], [5.267, 0.112, 23.752], [7.748, 5.362, 21.99], [1.096, 1.836, 18.3], [5.132, 1.779, 19.727], [7.75, 8.86, 21.991], [5.268, 3.612, 23.753], [3.971, 5.36, 23.379], [7.457, 1.609, 14.26], [1.076, 3.65, 20.187], [3.972, 1.859, 23.38], [7.461, 6.991, 18.414], [3.842, 3.471, 19.733], [10.472, 8.865, 21.791], [5.221, 5.365, 21.796], [2.869, 8.644, 17.93], [0.019, 3.612, 23.746], [2.826, 3.612, 23.801], [8.917, 7.077, 19.928], [6.302, 2.006, 18.095], [10.12, 1.986, 19.67], [6.347, 3.703, 20.107], [6.636, 0.11, 22.28], [3.92, 2.162, 14.389], [9.002, 3.658, 19.888], [8.323, 8.814, 18.232], [2.827, 0.11, 23.802], [6.057, 5.425, 15.833], [10.472, 1.866, 21.788], [2.5, 8.861, 21.987], [1.143, 10.348, 20.113], [9.223, 5.36, 23.375], [6.635, 3.611, 22.279], [5.22, 1.866, 21.795], [2.27, 3.605, 18.501], [6.067, 5.215, 17.984], [2.826, 7.11, 23.8], [10.047, 8.81, 19.719], [2.499, 5.361, 21.989], [2.863, 6.996, 17.318], [6.767, 0.224, 13.338], [3.07, 2.675, 16.916], [4.34, 4.466, 15.552], [6.453, 9.402, 14.527], [3.899, 9.501, 15.123], [4.498, 2.564, 12.711], [3.019, 5.99, 14.335], [6.72, 7.254, 16.472], [0.712, 4.902, 18.006], [10.057, 9.351, 14.848], [0.553, 3.299, 13.104], [9.845, 4.071, 15.446], [7.748, 9.882, 12.059], [8.737, 5.395, 18.031], [10.335, 5.526, 16.44], [7.8, 5.356, 12.428], [5.452, 8.796, 15.916], [10.146, 1.505, 14.264], [1.59, 6.37, 16.104], [8.542, 0.204, 16.437], [9.491, 9.02, 16.509], [4.244, 6.996, 16.114]]}, "structure_after_r2SCAN": {"cell_angstrom": [10.5, 10.5, 29.0], "elements": "O O Si Si O O O O O Si O O O Si Si Si O O Si O Si O O Si O Si O Si O O O O O O O Si Si O Si O Si Si Si O O O Si Si O Si O O O O Si O O Si O O O O O O Si O O O O O Si O Hf O O O O Hf Hf Hf O O O O O Hf O Hf O Hf O O O O Hf Hf O O Hf O O O Hf Hf Hf O O O O Hf O O Hf O O Hf Hf O O O O O O O O Hf O Hf O O O O Hf O O O Hf Hf O Hf O O Hf O Ti Ti O O O O Ti Eu O O O Eu O O O Ti O Ti O O O Ti O", "tags": "01011100010100111110101100111011011000000010000101000001101110110101001122121222111121212111222212121112122211222112112212211112111212212221121211111111111111111111111", "positions_angstrom": [[4.548, 9.423, 6.238], [9.808, 3.556, 9.274], [1.286, 8.733, 8.847], [0.607, 2.645, 9.663], [8.85, 7.555, 12.308], [3.662, 0.229, 9.995], [8.358, 1.677, 8.408], [8.595, 7.397, 7.701], [8.01, 4.345, 7.513], [4.407, 6.601, 10.231], [7.079, 8.586, 5.748], [0.45, 2.062, 11.123], [4.397, 6.359, 8.625], [4.321, 5.8, 7.128], [2.724, 3.155, 15.199], [-0.472, 10.467, 13.734], [8.921, 8.736, 9.985], [5.853, 6.082, 13.756], [9.102, 6.045, 11.761], [0.946, 1.65, 8.39], [9.363, 7.384, 9.153], [2.76, 8.645, 8.159], [5.972, 1.389, 9.651], [6.254, 5.33, 12.385], [8.089, 6.135, 5.522], [7.242, 4.876, 6.169], [5.553, 3.872, 12.565], [4.369, 1.611, 9.65], [8.088, 2.23, 17.505], [6.336, 0.711, 5.266], [4.051, 8.13, 10.579], [3.241, 5.622, 10.835], [6.229, 2.314, 7.305], [1.275, 3.578, 14.624], [6.467, 3.715, 15.892], [0.662, 1.818, 6.779], [0.393, 9.435, 6.172], [3.767, 2.085, 8.24], [6.037, 2.273, 5.708], [2.039, 2.406, 6.203], [8.977, 3.139, 7.977], [6.831, 1.205, 8.306], [3.142, 9.462, 10.84], [0.237, 0.528, 5.873], [6.647, 10.227, 7.685], [4.456, 2.57, 5.567], [3.451, 2.866, 6.822], [8.615, 8.996, 11.575], [1.895, 8.942, 5.73], [2.838, 4.056, 10.797], [9.952, 2.892, 6.694], [6.951, 3.549, 5.196], [3.434, 4.455, 7.105], [9.718, 8.455, 5.579], [8.378, 7.651, 6.114], [4.037, 2.912, 10.616], [1.783, 3.793, 9.648], [3.227, 8.516, 6.585], [9.621, 10.091, 12.216], [2.51, 3.717, 12.344], [1.136, 0.09, 13.797], [3.613, 6.975, 6.258], [5.742, 6.124, 11.031], [1.711, 7.935, 13.396], [6.135, 9.835, 6.188], [9.01, 6.134, 10.128], [0.512, 7.299, 9.023], [10.449, 5.368, 12.399], [0.296, 9.447, 7.785], [5.799, 5.492, 6.562], [2.268, 9.404, 13.695], [1.601, 9.276, 10.328], [0.297, 0.016, 21.958], [4.132, 8.77, 21.479], [5.156, 6.802, 19.706], [-1.072, 0.02, 23.431], [-0.098, 7.051, 19.749], [8.134, 1.765, 23.059], [0.296, 7.016, 21.957], [8.134, 8.764, 23.061], [3.198, 9.786, 12.401], [8.155, 0.182, 19.358], [-0.621, 9.195, 17.552], [4.95, 1.079, 12.17], [4.177, 7.019, 23.437], [6.624, 3.58, 18.089], [6.989, 0.015, 23.487], [3.981, 5.141, 19.406], [1.409, 1.766, 21.675], [9.193, 5.358, 19.423], [2.76, 0.571, 18.764], [2.386, 5.564, 18.169], [-1.071, 7.019, 23.432], [6.988, 3.516, 23.486], [2.881, 8.764, 23.062], [5.545, 7.016, 21.964], [5.028, 9.559, 17.207], [9.381, 5.272, 21.474], [7.914, 2.199, 15.446], [6.657, 1.766, 21.675], [8.637, 7.058, 15.989], [5.458, 0.207, 19.819], [6.527, 0.12, 18.051], [0.296, 3.516, 21.958], [1.139, 10.313, 18.135], [6.988, 7.015, 23.488], [4.177, 0.018, 23.436], [6.658, 5.267, 21.674], [0.293, 1.739, 17.951], [4.161, 1.708, 19.404], [6.659, 8.765, 21.675], [4.177, 3.518, 23.438], [2.881, 5.265, 23.064], [6.799, 1.438, 14.0], [0.08, 3.563, 19.849], [2.882, 1.765, 23.064], [6.488, 6.9, 18.232], [2.835, 3.391, 19.485], [9.382, 8.77, 21.475], [4.131, 5.271, 21.48], [1.913, 8.496, 17.563], [-1.072, 3.517, 23.43], [1.736, 3.517, 23.486], [7.919, 6.974, 19.705], [5.468, 1.88, 17.837], [9.215, 1.901, 19.316], [5.348, 3.602, 19.798], [5.546, 0.015, 21.964], [3.527, 2.039, 14.325], [8.035, 3.541, 19.61], [7.431, 8.683, 17.988], [1.737, 0.016, 23.486], [5.302, 5.378, 15.546], [9.381, 1.771, 21.473], [1.41, 8.766, 21.671], [0.155, 10.292, 19.818], [8.133, 5.266, 23.06], [5.545, 3.516, 21.964], [4.13, 1.771, 21.48], [1.35, 3.552, 18.183], [5.159, 5.109, 17.709], [1.736, 7.016, 23.485], [9.061, 8.695, 19.441], [1.409, 5.266, 21.673], [2.036, 6.881, 16.876], [6.136, 0.021, 13.121], [2.594, 2.88, 16.774], [3.607, 4.522, 14.894], [5.696, 9.281, 14.352], [3.113, 9.498, 15.06], [4.271, 2.606, 12.748], [1.917, 5.849, 13.72], [5.879, 7.181, 16.291], [-0.214, 4.858, 17.693], [9.505, 9.335, 14.74], [-0.05, 3.124, 12.975], [9.026, 3.992, 15.096], [7.139, 9.596, 11.869], [7.773, 5.339, 17.793], [9.492, 5.467, 16.092], [7.86, 5.086, 12.231], [4.638, 8.673, 15.732], [9.465, 1.442, 14.197], [0.738, 6.186, 15.66], [7.661, 0.121, 16.238], [8.594, 8.945, 16.258], [3.466, 6.916, 15.732]]}, "run_times": ["melt and quench of 2 cells with the learned potential PET-MAD, 64 runs (167 atoms): 2,162 to 5,588 s each on 4 vCPUs (AMD EPYC, Intel Xeon).", "r²SCAN relaxation in VASP, 128 runs (167 atoms): 905 to 18,581 s each on 16 vCPUs (AMD EPYC, Intel Xeon).", "HSE06 single point in VASP, 4 runs (167 atoms): 1,545 to 2,309 s each on 16 vCPUs (AMD EPYC)."]}